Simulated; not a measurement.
{"formula": "Au5GaSn", "space_group": "P4/mmm", "property": "electric field gradients and quadrupole couplings", "method": {"name": "r²SCAN", "program": "our DFT code", "known_error": "These runs use's own PAW data, which differ from the ground state's."}, "notes": ["The gradients are for atoms at rest. Vzz is the tensor's principal value of largest size. A coupling is the size of eQVzz/h, for the isotope's tabulated quadrupole moment Q (Stone, IAEA, INDC(NDS)-0833, 2021). A site's number counts its element's sites in the structure's order.", "Spin–orbit coupling is left out, which can move the gradients at and beside Au and Sn. In our tests it moved some heavy elements' by next to nothing, and Bi's in Bi₂Se₃ by over half."], "caution": "Some of these results are doubtful; see the notes after them.", "values": {"sites": {"Au1": {"Vzz_1e21_V_per_m2": -7.54, "asymmetry": 0.0, "Vzz_axis": "along c", "isotope": "197Au", "quadrupole_coupling_size_MHz": 99.7, "highest_NQR_line_MHz": 49.9}, "Au2": {"Vzz_1e21_V_per_m2": 5.64, "asymmetry": 0.71, "Vzz_axis": "along c", "isotope": "197Au", "quadrupole_coupling_size_MHz": 74.6, "highest_NQR_line_MHz": 40.4}, "Ga": {"Vzz_1e21_V_per_m2": 0.77, "asymmetry": 0.0, "isotope": "69Ga", "quadrupole_coupling_size_MHz": 3.17, "highest_NQR_line_MHz": 1.58}, "Sn": {"Vzz_1e21_V_per_m2": 6.43, "asymmetry": 0.0}}}, "structure": {"cell": {"a": 4.218, "c": 7.496}, "sites": [["Au", "1a", 0, 0, 0], ["Au", "4i", 0, 0.5, 0.291], ["Ga", "1d", 0.5, 0.5, 0.5], ["Sn", "1c", 0.5, 0.5, 0]], "relaxed_in": "r²SCAN", "starting_structure": "a calculated one from the Alexandria database"}, "ground_state": {"method": "r²SCAN", "program": "our DFT code", "energy_above_hull_meV_per_atom": 91, "magnetic_order": "none"}, "repeats": [{"of": "a calculation of field gradients", "report": ["Electric field gradients at Au, by VASP in r²SCAN, for the crystal at rest. Vzz is the tensor's principal value of largest size, in 10²¹ V/m², and η its asymmetry. C_Q is the size of eQVzz/h, for ¹⁹⁷Au, which has spin 3/2 and Q = +547 mb. Every atom is held where it was in our DFT code's calculation of the field gradients.", "Au1: Vzz = −6.08 along c and η = 0, so ¹⁹⁷Au has C_Q = 80.5 MHz and its NQR line at 40.2 MHz.", "Au2: Vzz = +5.25 along c and η = 0.50, so ¹⁹⁷Au has C_Q = 69.4 MHz and its NQR line at 36.1 MHz.", "Of these sites Au1 counts, since its gradient is the largest.", "Vzz at other sites: Ga +0.55, Sn +5.81. Vzz at Ga is unsure, since it changes much with the k-points.", "Spin–orbit coupling is left out, which can move the gradients at and beside Au and Sn.", "The number of sites follows from the structure, which the repeat holds, so it isn't checked.", "In our repeats of about 150 crystals, VASP's gradients of over 10²¹ V/m² at Os to Hg differed in size from those of our DFT code by a median 19%, and were the larger four times in five."]}], "notes_on_the_results": {"notes": ["By Löwdin's projections in our DFT code, Au1's d orbitals hold 9.74 electrons, and dxy + dx²−y² − (dxz + dyz)/2 − dz² is −0.05, with z along the axis of Vzz; Au2's d orbitals hold 9.70 electrons, and dxy + dx²−y² − (dxz + dyz)/2 − dz² is +0.02, with z along the axis of Vzz. These counts move charge from anions to cations, so they compare only between sites with like neighbours, and to about 0.03 electron. A positive imbalance makes Vzz more positive, but uneven p orbitals, which aren't counted, often outweigh it.", "The gradient at Au1 and Au2 is less sure than the known error says. Those of linear gold(I) were 11 to 38% too small, and those of square-planar gold(III) up to 1.9 mm/s off, most of all where the measured one is near zero.", "At Ga and Sn, a coarser mesh of k-points may change the gradient by up to a quarter, or by 0.04 × 10²¹ V/m² where it is small."]}, "run_times": {"this_property": ["Our DFT code, r²SCAN single point with electric field gradients (7 atoms, 3,072 k-points): 47 s on 4 vCPUs (Intel Xeon).", "Our DFT code, r²SCAN single point with electric field gradients on a coarser k-mesh as a check (7 atoms, 1,440 k-points): 37 s on 4 vCPUs (Intel Xeon).", "Our DFT code, r²SCAN single point (7 atoms, 648 k-points): 26 s on 4 vCPUs (Intel Xeon).", "Together these used 7.3 vCPU-minutes."]}}